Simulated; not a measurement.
{"formula": "LaAuSb2", "space_group": "P4/nmm", "property": "the elastic constants, and the bulk, shear and Young's moduli, in a hybrid", "method": {"name": "small strains in a hybrid, starting from the crystal as relaxed in PBE0", "program": "dft", "run_in": "PBE0", "as_run": ["There are no elastic constants in PBE0. A strained cell's energy doesn't fit a stress that is linear in the strain, as happens near an instability. That was in r²SCAN at PBE0's lattice, where the cells are first relaxed, so none was run in PBE0."], "in_general": "The crystal is strained slightly along each independent direction, in the hybrid that relaxed it and its own magnetic order. Each cell's atoms are relaxed on a coarse k-mesh, and r²SCAN's change of stress on a fine one corrects for that, except in a magnetic or correlated insulator, or where a strain nearly closes r²SCAN's gap. The moduli are Hill's means at 0 K. The DFT code relaxes the crystal and each strained cell's atoms, and gives the stresses. Our own scripts combine them and fit the constants."}, "values": {"bulk_modulus_in_GPa": null, "shear_modulus_in_GPa": null, "Young's_modulus_in_GPa": null}, "structure": {"origin_choice": 2, "cell": {"a": 4.417, "c": 10.71}, "sites": [["La", "2c", 0.25, 0.25, 0.254], ["Au", "2a", 0.75, 0.25, 0], ["Sb", "2b", 0.75, 0.25, 0.5], ["Sb", "2c", 0.25, 0.25, 0.831]], "relaxed_in": "PBE0", "starting_structure": "a measured one from the Crystallography Open Database"}, "notes_on_the_results": {"notes": ["There are no elastic constants in PBE0. A strained cell's energy doesn't fit a stress that is linear in the strain, as happens near an instability. That was in r²SCAN at PBE0's lattice, where the cells are first relaxed, so none was run in PBE0."]}, "run_times": {"this_calculation": ["r²SCAN relaxation in a fixed cell for the elastic constants, 5 runs (8 atoms, 1,575 k-points): from 34 s (3 steps) to 2.7 min (7 steps) on 16 vCPUs (AMD EPYC), summing to 7.2 min."]}}